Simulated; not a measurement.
{"formula": "Ga3AlO6", "space_group": "R-3", "property": "Seebeck coefficient against doping and temperature", "of": {"carriers": "holes"}, "method": {"name": "Boltzmann equation at a constant relaxation time, on r²SCAN's bands with spin–orbit coupling", "program": "The DFT code and BoltzTraP2 26.3.1", "known_error": "In our only tests with gaps over 1 eV in r²SCAN, on three oxides and TiCoSb, whose gaps reach 2.2 eV, it fell short of all 14 measured coefficients, typically by a third. Our checks add no k-points between the lines that a note describes, so a value can occasionally be off by several times what they show, above all where many bands cross near an edge, as in a supercell."}, "notes": ["Each mass is that of one parabolic band with as many holes and the same conductivity or Seebeck coefficient.", "The values without an axis are for grains of all orientations side by side.", "While one sign of carrier conducts, the coefficient depends on how the relaxation time changes with energy, and not on its length. The second set of values has scattering in proportion to the density of states, which in doped crystals missed measurements by more, nearly always falling short, and sometimes had the wrong sign.", "Doping only moves the Fermi level in the static crystal's bands, which is crude at 10²¹ per cm³. Phonon drag and polarons are left out, and whether the crystal can be so doped or so heated isn't calculated.", "The remaining notes are on the crystal's structure and ground state.", "The gap in r²SCAN is typically 20 to 30% too narrow, by our tests."], "caution": "Some of these results are doubtful; see the notes after them.", "values": {"net_doping_per_cm3": [1e+18, 1e+19, 1e+20, 1e+21], "seebeck_coefficient_microvolt_per_K": {"300 K": [732, 534, 337, 155], "600 K": [827, 629, 431, 238], "900 K": [876, 677, 479, 283]}, "seebeck_coefficient_with_scattering_by_density_of_states_microvolt_per_K": {"300 K": [674, 476, 279, 98], "600 K": [768, 570, 372, 181], "900 K": [825, 627, 429, 235]}, "seebeck_coefficient_by_axis_microvolt_per_K": {"a": {"300 K": [721, 523, 326, 143], "600 K": [819, 621, 423, 232], "900 K": [875, 676, 478, 284]}, "c": {"300 K": [754, 556, 359, 177], "600 K": [839, 641, 443, 248], "900 K": [877, 678, 480, 283]}}, "conductivity_over_relaxation_time_1e18_per_ohm_m_s": {"300 K": [0.012, 0.12, 1.2, 10], "600 K": [0.0082, 0.082, 0.81, 7.6], "900 K": [0.0063, 0.063, 0.62, 6.0]}, "conductivity_over_relaxation_time_by_axis_1e18_per_ohm_m_s": {"a": {"300 K": [0.012, 0.12, 1.2, 9.9], "600 K": [0.0076, 0.075, 0.75, 6.9], "900 K": [0.0057, 0.056, 0.56, 5.4]}, "c": {"300 K": [0.012, 0.12, 1.2, 11], "600 K": [0.0095, 0.095, 0.94, 9.1], "900 K": [0.0075, 0.075, 0.74, 7.2]}}, "fermi_level_below_the_valence_band_top_eV": {"300 K": [-0.16, -0.1, -0.04, 0.03], "600 K": [-0.39, -0.27, -0.15, -0.02], "900 K": [-0.63, -0.45, -0.28, -0.09]}, "conductivity_mass_in_electron_masses": {"300 K": [2.3, 2.3, 2.4, 2.7], "600 K": [3.4, 3.4, 3.5, 3.7], "900 K": [4.5, 4.5, 4.5, 4.7]}, "seebeck_mass_in_electron_masses": {"300 K": [6.4, 6.4, 6.4, 6.4], "600 K": [6.6, 6.6, 6.6, 6.6], "900 K": [6.4, 6.4, 6.4, 6.4]}, "highest_power_factor_over_relaxation_time_1e10_W_per_m_K2_s": {"300 K": 25, "600 K": 43, "900 K": 48}, "doping_at_that_power_factor_per_cm3": {"300 K": 9e+20, "600 K": 1e+21, "900 K": 1e+21}, "seebeck_coefficient_at_that_power_factor_microvolt_per_K": {"300 K": 164, "600 K": 238, "900 K": 283}, "gap_of_these_bands_eV": 4.21}, "structure": {"cell": {"a": 4.929, "c": 26.675}, "sites": [["Ga", "6c", 0, 0, 0.0737], ["Ga", "6c", 0, 0, 0.1784], ["Ga", "6c", 0, 0, 0.3213], ["Al", "6c", 0, 0, 0.4258], ["O", "18f", 0.001, 0.2994, 0.3759], ["O", "18f", 0.0109, 0.6955, 0.1246]], "relaxed_in": "r²SCAN", "starting_structure": "an ordered model of a disordered alloy, made by putting other elements into a structure from the Materials Project or the Crystallography Open Database and relaxing it with the learned potential PET-OMat"}, "ground_state": {"method": "r²SCAN", "program": "dft", "energy_above_hull_meV_per_atom": 21, "magnetic_order": "none"}, "notes_on_the_results": {"notes": ["The bands have a gap of 4.21 eV, against a gap of 4.21 eV without spin–orbit coupling.", "Within 0.3 eV of their top, the valence bands have maxima at a point near k = (0.31, −0.17, 0.05) (6 valleys), at a point near k = (0.04, 0.25, 0.14) (6 valleys, 0.12 eV lower), at Γ (one valley, 0.20 eV lower) and at Γ (one valley, 0.22 eV lower). Here k is in the reciprocal axes of the conventional cell. Valleys with a barrier of under 15 meV between them count as one. Where two bands cross, the interpolation can make the crossing look like a valley.", "The sums count the calculated bands' states within 1.2 eV of the band edges, with BoltzTraP2's limit on the Fermi function's argument (fd._FD_XMAX) set to 60. For the second set, our script finds the mean squared velocity at each energy in bins of 0.005 meV, on up to eight randomly shifted k-meshes.", "BoltzTraP2 interpolated the bands from 1,458 k-points that symmetry leaves distinct, and misses further points near the edges by about 1 meV. The crystal's lattice planes lie up to 8.9 Å apart, so each k-point near a band edge was put on a line of 16 across the zone, at right angles to those planes. As a check, the sums were repeated with lines of half as many, and with a Fourier series that is smoother from one line to the next, each time with other random shifts. That changes the given tables of Seebeck coefficients and conductivities by 2% or less, with a coefficient's size taken as at least 86 μV/K and at most 500.", "The highest power factor is sought among the dopings of 10¹⁷ to 10²¹ per cm³ that give the coefficient the carriers' own sign, and leave the Fermi level within 0.5 eV of the gap. At 600 and 900 K it is still rising at one of those limits."]}, "run_times": {"this_property": ["r²SCAN+SOC single point with band energies, 9 runs (20 atoms, 50 k-points): from 12 s (bands at 42 k-points) to 3.2 min (bands at 209 k-points) on 16 vCPUs, summing to 13 min.", "BoltzTraP2, band interpolation and Boltzmann transport, 3 runs (20 atoms, 14 bands): from 34 s to 41 s (both of those: 1,458 irreducible k-points) on 4 vCPUs (AMD EPYC), summing to 1.8 min.", "BoltzTraP2, band interpolation and search for valleys (20 atoms, 14 bands, 209 irreducible k-points): 4 s on 4 vCPUs (AMD EPYC).", "Together these used 3.5 vCPU-hours."]}}